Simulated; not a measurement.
{"formula": "SrAl2O4", "space_group": "P2_1", "property": "infrared spectrum", "method": {"name": "r²SCAN, from the harmonic vibrations at Γ and the Born charges", "program": "dft", "known_error": "In our tests of r²SCAN on 200 measured infrared and Raman lines of 41 crystals, half of the frequencies were within 1.6% and nine in ten within 7%, soft ones worst, but no intensity was compared with a measurement."}, "notes": ["By symmetry, the optical modes are 41A + 40B, seen in both Raman and infrared spectra.", "The lines are at their harmonic, transverse frequencies. Stability away from Γ wasn't calculated. Only some are described one by one, mostly the strongest. Intensities are areas, averaged over directions and for a mole of the formula as it's written. A relative one has the largest as 100. Brackets give the direction of the field that is absorbed. Only the main shares of the kinetic energy are given. A line with no motion named may still stretch bonds.", "The remaining notes are on the crystal's structure and ground state.", "The gap in r²SCAN is typically 20 to 30% too narrow, by our tests."], "caution": "Some of these results are doubtful; see the notes after them.", "structure": {"cell": {"a": 5.163, "b": 8.809, "c": 8.446, "beta": 93.5}, "sites": [["Sr", "2a", 0.1991, 0, 0.0302], ["Sr", "2a", 0.2515, 0.993, 0.4898], ["Al", "2a", 0.2001, 0.3229, 0.3199], ["Al", "2a", 0.2224, 0.3247, 0.7081], ["Al", "2a", 0.2711, 0.6547, 0.2001], ["Al", "2a", 0.2882, 0.6619, 0.8099], ["O", "2a", 0.0626, 0.1983, 0.8284], ["O", "2a", 0.0977, 0.8275, 0.7941], ["O", "2a", 0.1015, 0.5092, 0.7323], ["O", "2a", 0.1182, 0.275, 0.513], ["O", "2a", 0.344, 0.5027, 0.3283], ["O", "2a", 0.3537, 0.6064, 0.0082], ["O", "2a", 0.4085, 0.1769, 0.2686], ["O", "2a", 0.4367, 0.8218, 0.264]], "relaxed_in": "r²SCAN", "starting_structure": "a measured one from the Crystallography Open Database"}, "values": {"infrared_active_lines": 81, "strongest_line_cm-1": 810, "its_intensity_km_per_mol": 331, "total_intensity_km_per_mol": 4184, "highest_polar_longitudinal_frequency_cm-1": 938, "lines": [{"frequency_cm-1": 71, "symmetry": "B (⊥ b)", "relative_intensity": 6, "raman_active": true, "kinetic_energy": "Sr 52%, O 38%"}, {"frequency_cm-1": 406, "symmetry": "B (⊥ b)", "relative_intensity": 62, "raman_active": true, "kinetic_energy": "O 71%, Al 28%"}, {"frequency_cm-1": 645, "symmetry": "B (⊥ b)", "relative_intensity": 85, "raman_active": true, "kinetic_energy": "Al 67%, O 33%", "motion": "stretches Al–O"}, {"frequency_cm-1": 648, "symmetry": "A (∥ b)", "relative_intensity": 64, "raman_active": true, "kinetic_energy": "Al 63%, O 37%", "motion": "stretches Al–O"}, {"frequency_cm-1": 777, "symmetry": "B (⊥ b)", "relative_intensity": 96, "raman_active": true, "kinetic_energy": "O 83%, Al 17%", "motion": "stretches Al–O"}, {"frequency_cm-1": 810, "symmetry": "B (⊥ b)", "relative_intensity": 100, "raman_active": true, "kinetic_energy": "O 74%, Al 26%", "motion": "stretches Al–O"}, {"frequency_cm-1": 836, "symmetry": "B (⊥ b)", "relative_intensity": 72, "raman_active": true, "kinetic_energy": "O 73%, Al 27%", "motion": "stretches Al–O"}, {"frequency_cm-1": 846, "symmetry": "A (∥ b)", "relative_intensity": 80, "raman_active": true, "kinetic_energy": "O 73%, Al 27%", "motion": "stretches Al–O"}, {"frequency_cm-1": 852, "symmetry": "B (⊥ b)", "relative_intensity": 65, "raman_active": true, "kinetic_energy": "O 82%, Al 18%", "motion": "stretches Al–O"}, {"frequency_cm-1": 898, "symmetry": "B (⊥ b)", "relative_intensity": 7, "raman_active": true, "kinetic_energy": "O 78%, Al 21%", "motion": "stretches Al–O"}], "all_absorbing_lines_cm-1": [71, 76, 87, 104, 106, 107, 111, 114, 119, 126, 133, 133, 139, 144, 155, 165, 172, 176, 187, 188, 223, 225, 235, 236, 243, 247, 260, 266, 275, 282, 296, 301, 302, 312, 346, 358, 362, 365, 385, 391, 393, 406, 407, 416, 421, 429, 436, 441, 444, 464, 483, 495, 533, 555, 585, 595, 614, 626, 645, 648, 652, 662, 678, 697, 713, 777, 791, 794, 799, 810, 810, 821, 836, 846, 852, 853, 881, 891, 895, 896, 898], "their_relative_intensities": [6, 2, 0, 13, 4, 8, 1, 0, 3, 4, 3, 2, 2, 1, 16, 11, 8, 0, 33, 11, 0, 1, 0, 1, 0, 1, 1, 0, 1, 1, 0, 0, 0, 1, 0, 0, 12, 0, 14, 5, 7, 62, 4, 44, 24, 3, 15, 8, 29, 0, 2, 0, 1, 4, 1, 15, 26, 5, 85, 64, 4, 21, 32, 4, 9, 96, 53, 6, 59, 47, 100, 8, 72, 80, 65, 2, 6, 0, 6, 22, 7]}, "ground_state": {"method": "r²SCAN", "program": "dft", "energy_above_hull_meV_per_atom": 0, "magnetic_order": "none"}, "notes_on_the_results": {"notes": ["The second strongest line, at 777 cm⁻¹, is 96% as strong as the strongest, so a small error could make them change places.", "The Born charges, as means over directions and each element's atoms, are 2.45 for Sr, 2.49 for Al and −1.86 for O."]}, "run_times": {"this_property": ["r²SCAN DFPT Γ-point phonons, permittivity and Born charges with their ground state (28 atoms, 24 k-points, 96-point k-mesh for the field's response in a reduced basis): 17 min on 16 vCPUs (Intel Xeon Platinum 8375C)."]}}